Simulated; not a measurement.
{"property": "binding energies and charge levels of a defect pair", "host": "zinc-blende GaAs", "formula": "GaAs", "space_group": "F-43m", "defect": "As on a site of Ga next to Mg on a site of Ga", "symbol": "As_Ga–Mg_Ga", "method": "The defects' values and the gaps are calculated by DFT, and not measured. The main ones are the hybrid HSE06's, with r²SCAN's beside them where those were obtained. The program is the DFT code, a plane-wave PAW code, at 420 eV, with one mean-value k-point in each supercell. In every functional the cell is held at r²SCAN's lattice, and the host's sites and the distances between them are r²SCAN's. At each charge r²SCAN relaxed many starts in the small cell (sites, bonds made or broken, spins and random moves), and the best of those in the main cell. HSE06 then relaxed the best few at the charges that might be stable, with further starts where a carrier might settle on one atom. In the main cell the lowest states' energies add r²SCAN's change from that k-point to a 2×2×2 mesh. Charged cells have Kumagai and Oba's correction (Phys. Rev. B 89, 195205), by our own code, with the static permittivity. Band edges are the perfect crystal's in the same functional, a hybrid's from a coarse mesh plus r²SCAN's change to a fine one, and they aren't shifted to the measured gap. As a check of the size, r²SCAN's lowest structures were relaxed again in the large cell. There is no spin–orbit coupling, dispersion term or vibrational energy. Each run's spin is collinear and fixed. Open shells with no net spin were tried only on dangling bonds in a covalent crystal, or where some moments had turned over by themselves. Holes on separate anions were mostly tried only with parallel spins, so their net spin is undecided.", "known_error": "Against 60 measured levels of pairs, most of them in Si and none a deep one in an oxide, this method's HSE06 missed by 0.09 eV on average and by at most 0.42, so close levels or spins may be in the wrong order, and 14 of the 60 came out metastable or at or beyond a band's edge. Against 18 measured binding energies HSE06 missed by 0.21 eV on average and by at most 0.74, nearly always binding too strongly. Other functionals' values weren't checked against measurements. Levels in wide-gap oxides and nitrides are probably less sure, since they move with the share of exact exchange. The large cell moved about 95% of r²SCAN's levels and bindings by 0.09 eV or less, though it tends to move a layered host's further. Searching 61 defects again, with three times the random moves, found a lower state in HSE06 for 5 of them, by 0.2 to 0.5 eV, and at 7 of 183 stable charges.", "definitions": "The two parts are nearest neighbours of their kinds of site, and an interstitial lies beside its partner or on an atom beside it. A binding energy is the separate parts' energy less the pair's, so it's positive where they attract. At a fixed charge the parts share it in the cheapest way that their counted states allow, which may leave a hole (h⁺) or an electron (e⁻) to the crystal. At a given Fermi level each has its own stable charge, and electrons come and go at that level. A neutral defect is the lowest of its neutral state and its charged ones with their carriers given to the crystal, at the band's edge or self-trapped. Each charge has the lowest sites, shape and spin that were found for it, so a level may join states on unlike sites. Levels are thermodynamic. Stable charges, structures and unlabelled values are HSE06's. A level at or just beyond an edge is of a localised state, and may lie inside the real gap, above all where HSE06's is too narrow. Another functional's values are for the same charges, from its own valence band, and may lie outside its own gap. They're left out where no such state was obtained in it, or its lowest isn't counted. A state isn't counted if a carrier has over 30% of its weight spread on the far half of the atoms, so shallow, hydrogen-like levels are missing, and such a donor or acceptor shows as charged across the gap. Nor is one in which the host breaks down at an extreme charge, by joining its anions with more holes than the parts bring or by further atoms leaving their sites, though most that have a milder charge's shape do count, as do most pairs with v_O at +2. Such states weren't searched in full. A state's energy is its cell's less the perfect cell's, with its electrons exchanged at the valence band's top and no reservoir for its atoms. Its nearest atoms are in Å from its middle. An atom's moment is the spin in its share of the cell, which can be a neighbour's dangling bond's. A small v is a vacancy.", "notes_with_values_in_HSE06_unless_they_name_another_method": [], "band_gap_eV": {"HSE06": 1.35, "r2SCAN": 0.96}, "binding_energies": {"at_fixed_charge": [{"reaction": "As_Ga(+2) + Mg_Ga(-1) → As_Ga–Mg_Ga(+1)", "binding_eV": {"HSE06": 0.56, "r2SCAN": 0.54, "r2SCAN_in_the_large_cell": 0.53}}, {"reaction": "As_Ga(+1) + Mg_Ga(-1) → As_Ga–Mg_Ga(0)", "binding_eV": {"HSE06": 0.31, "r2SCAN": 0.3, "r2SCAN_in_the_large_cell": 0.29}}, {"reaction": "As_Ga(0) + Mg_Ga(-1) → As_Ga–Mg_Ga(-1)", "binding_eV": {"HSE06": 0.07, "r2SCAN": 0.06, "r2SCAN_in_the_large_cell": 0.06}}], "by_fermi_level_in_HSE06": [{"fermi_level": "the valence band's top", "reaction": "As_Ga(+2) + Mg_Ga(-1) → As_Ga–Mg_Ga(+1)", "binding_eV": {"HSE06": 0.56}}, {"fermi_level": "mid-gap", "reaction": "As_Ga(+1) + Mg_Ga(-1) → As_Ga–Mg_Ga(+1) + e⁻", "binding_eV": {"HSE06": 0.38}}, {"fermi_level": "the conduction band's bottom", "reaction": "As_Ga(0) + Mg_Ga(-1) → As_Ga–Mg_Ga(-1)", "binding_eV": {"HSE06": 0.07}}], "between_neutral_defects_in_HSE06": {"binding_eV": {"HSE06": 1.17}, "with_their_carriers_in_the_crystal": ["Mg_Ga(-1)"]}, "further_apart_in_r2SCAN": {"charge": 1, "about": "Some pairings beyond nearest neighbours, on the nearest pair's kinds of site, each relaxed once at its spin, with no search. A negative energy means that it's bound more strongly.", "pairings": [{"sites_apart_Å": 5.67, "energy_above_the_nearest_pair_eV": {"r2SCAN": 0.14}}]}}, "stable_charges_in_HSE06": [1, 0, -1], "charge_transition_levels": [{"transition": "(+1/0)", "above_valence_band_eV": {"HSE06": 0.74, "r2SCAN": 0.45, "r2SCAN_in_the_large_cell": 0.45}, "below_conduction_band_in_HSE06_eV": 0.61}, {"transition": "(0/-1)", "above_valence_band_eV": {"HSE06": 1.09, "r2SCAN": 0.84, "r2SCAN_in_the_large_cell": 0.84}, "below_conduction_band_in_HSE06_eV": 0.25}], "parts_alone": {"As_Ga": {"stable_charges_in_HSE06": [2, 1, 0], "charge_transition_levels": [{"transition": "(+2/+1)", "above_valence_band_eV": {"HSE06": 0.49, "r2SCAN": 0.2, "r2SCAN_in_the_large_cell": 0.22}, "below_conduction_band_in_HSE06_eV": 0.86}, {"transition": "(+1/0)", "above_valence_band_eV": {"HSE06": 0.85, "r2SCAN": 0.6, "r2SCAN_in_the_large_cell": 0.61}, "below_conduction_band_in_HSE06_eV": 0.49}]}, "Mg_Ga": {"stable_charges_in_HSE06": [-1], "charge_transition_levels": []}}, "states": [{"method": "HSE06, with r²SCAN's change to the finer mesh in its energy", "charge": 1, "stable_for_fermi_levels_eV": [0.0, 0.74], "net_spin_μB": 0, "structure": "One As lies on a 4-fold site of Ga, with 4 As at 2.43 to 2.48 Å. One Mg lies on a 4-fold site of Ga, with 4 As at 2.52 to 2.59 Å. Those two atoms are 4.08 Å apart.", "energy_eV": {"HSE06": 787.105}, "of_which_Kumagai_Oba_correction_eV": 0.087, "nearest_atoms": ["As -1.44 0.04 -1.44", "Mg 1.44 -0.04 1.44", "As -0.05 1.47 -0.05", "As -2.87 1.45 -2.87", "As 0.01 -1.41 -2.83", "As -2.83 -1.41 0.01", "As 2.91 -1.45 -0.04", "As -0.04 -1.44 2.91", "As 2.87 1.49 2.87"]}, {"method": "HSE06, with r²SCAN's change to the finer mesh in its energy", "charge": 0, "stable_for_fermi_levels_eV": [0.74, 1.09], "net_spin_μB": 1, "structure": "One As lies on a 4-fold site of Ga, with 4 As at 2.47 to 2.56 Å. One Mg lies on a 4-fold site of Ga, with 4 As at 2.52 to 2.57 Å. Those two atoms are 4.07 Å apart. Its largest moments, in μB, are 0.19 on As, 0.19 on As and 0.17 on As.", "energy_eV": {"HSE06": 787.845}, "of_which_Kumagai_Oba_correction_eV": 0, "nearest_atoms": ["As 1.44 0.03 1.44", "Mg -1.44 -0.03 -1.44", "As 0.03 1.49 0.03", "As -2.92 -1.45 0.03", "As 0.02 -1.45 -2.92", "As 2.88 1.52 2.88", "As -2.89 1.48 -2.89", "As 2.85 -1.44 -0.11", "As -0.11 -1.44 2.85"]}, {"method": "HSE06, with r²SCAN's change to the finer mesh in its energy", "charge": -1, "stable_for_fermi_levels_eV": [1.09, 1.35], "net_spin_μB": 0, "structure": "One As lies on a 4-fold site of Ga, with 4 As at 2.49 to 2.62 Å. One Mg lies on a 4-fold site of Ga, with 4 As at 2.53 to 2.56 Å. Those two atoms are 4.09 Å apart.", "energy_eV": {"HSE06": 788.94}, "of_which_Kumagai_Oba_correction_eV": 0.08, "nearest_atoms": ["As 1.45 0.01 1.45", "Mg -1.45 -0.01 -1.45", "As 0.02 1.48 0.02", "As -2.96 -1.44 -0.01", "As -0.01 -1.44 -2.96", "As -2.91 1.48 -2.91", "As 2.87 1.62 2.87", "As 2.84 -1.45 -0.22", "As -0.22 -1.45 2.84"], "next_state_found": {"method": "HSE06, with r²SCAN's change to the finer mesh in its energy", "higher_by_eV": {"HSE06": 0.19}, "net_spin_μB": 0, "structure": "One As lies between the sites, with 3 As at 2.41 to 2.46 Å and 3 Ga at 3.05 to 3.09 Å. One Mg lies on a 4-fold site of Ga, with 4 As at 2.52 to 2.57 Å. A 4-fold site of Ga is empty, 1.38 Å from the As and 4.00 Å from the Mg. Those two atoms are 4.30 Å apart."}}], "search": {"charges_tried": [-3, -2, -1, 0, 1, 2, 3], "r2SCAN_relaxations_in_the_small_cell": 312, "r2SCAN_relaxations_in_the_main_cell": 26, "HSE06_relaxations": 5}, "host_crystal": {"lattice": "relaxed in r²SCAN", "primitive_cell_Å": ["2.8335 -2.8335 0.0000", "-2.8335 0.0000 -2.8333", "2.8335 2.8335 0.0000"], "atoms_Å": ["Ga 0.0000 0.0000 0.0000", "As 1.4167 -1.4167 -1.4167"], "static_permittivity_in_r2SCAN_xx_yy_zz": [13.6, 13.6, 13.6], "supercells": {"small": {"atoms": 64, "nearest_image_Å": 11.3}, "main": {"atoms": 216, "nearest_image_Å": 17.0, "matrix": [[3, 6, 3], [3, 0, 3], [3, 0, -3]], "k_point": [0.23, -0.23, -0.25]}, "large": {"atoms": 440, "nearest_image_Å": 23.7}}}, "run_times": ["search of many r²SCAN relaxations, four at a time, in the small cell, 11 runs (64 atoms): 618 to 2,155 s each on 16 vCPUs (AMD EPYC).", "r²SCAN relaxation, in the main cell: 72 s on 32 vCPUs (AMD EPYC).", "r²SCAN relaxation, in the main cell, 27 runs: 7 to 16 s each on one H100.", "HSE06 band edges, in the primitive cell (2 atoms): 15 s on 32 vCPUs (AMD EPYC).", "r²SCAN band edges, in the primitive cell, 2 runs (2 atoms): 6 to 25 s each on 32 vCPUs (AMD EPYC).", "HSE06 relaxation, in the main cell, 6 runs: 16 to 44 s each on one H100.", "r²SCAN single point, in the main cell on 2×2×2 k-points: 273 s on 32 vCPUs (AMD EPYC).", "r²SCAN single point, in the main cell on 2×2×2 k-points, 15 runs: 11 to 21 s each on one H100.", "r²SCAN single point, in the main cell, 5 runs: 5 to 9 s each on one H100.", "r²SCAN relaxation, in the large cell, 4 runs: 14 to 33 s each on one H100."]}